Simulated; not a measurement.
{"formula": "SrAgSCl", "space_group": "R-3m", "property": "electric field gradients and quadrupole couplings", "method": {"name": "r²SCAN+rVV10", "program": "dft", "known_error": "In our tests on 74 crystals, 83 quadrupole couplings of various elements lay typically 10% from the measured ones, and within 25% four times in five, though small ones can be far off."}, "notes": ["The gradients are for atoms at rest. Vzz is the tensor's principal value of largest size. A coupling is the size of eQVzz/h, for the isotope's tabulated quadrupole moment Q (Stone, IAEA, INDC(NDS)-0833, 2021).", "The remaining notes are on the crystal's structure and ground state.", "r²SCAN+rVV10 puts Cu's and Ag's filled d levels too high, so such a compound's gap is typically 0.6 to 1.1 eV too narrow, and can close."], "values": {"sites": {"Ag": {"Vzz_1e21_V_per_m2": -0.56, "asymmetry": 0.0}, "Sr": {"Vzz_1e21_V_per_m2": 2.55, "asymmetry": 0.0, "isotope": "87Sr", "quadrupole_coupling_size_MHz": 18.8, "highest_NQR_line_MHz": 3.13}, "S": {"Vzz_1e21_V_per_m2": 0.42, "asymmetry": 0.0, "isotope": "33S", "quadrupole_coupling_size_MHz": 0.702, "highest_NQR_line_MHz": 0.351}, "Cl": {"Vzz_1e21_V_per_m2": -0.9, "asymmetry": 0.0, "Vzz_axis": "along c", "isotope": "35Cl", "quadrupole_coupling_size_MHz": 1.78, "highest_NQR_line_MHz": 0.888}}}, "structure": {"cell": {"a": 4.325, "c": 36.793}, "sites": [["Ag", "6c", 0, 0, 0.1895], ["Sr", "6c", 0, 0, 0.4061], ["S", "6c", 0, 0, 0.1177], ["Cl", "6c", 0, 0, 0.2989]], "relaxed_in": "r²SCAN+rVV10", "starting_structure": "a calculated one from the Alexandria database"}, "ground_state": {"method": "r²SCAN+rVV10", "program": "dft", "energy_above_hull_meV_per_atom": 43, "magnetic_order": "none"}, "notes_on_the_results": {"notes": ["By Löwdin's projections, Cl's p orbital along the axis of Vzz holds 1.83 electrons, and the two across it 1.82 each on average. These counts move charge from anions to cations, so they compare only between sites with like neighbours, and to about 0.03 electron. In our tests an imbalance of under 0.2 electron followed the gradient poorly."]}, "run_times": {"this_property": ["r²SCAN+rVV10 single point with electric field gradients (8 atoms, 196 k-points): 7 s on 4 vCPUs (AMD EPYC).", "r²SCAN+rVV10 single point (8 atoms, 196 k-points): 15 s on 4 vCPUs (Intel Xeon).", "Together these used 88 vCPU-seconds."]}}